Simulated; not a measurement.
{"formula": "NaVN2", "space_group": "I-42d", "property": "band gap", "method": {"name": "HSE06, without phonons or spin–orbit coupling, but for the values that name the coupling", "program": "dft", "known_error": "In our tests on 150 semiconductors to which it gave 1 to 4 eV, HSE06 missed the measured gap by 0.3 eV on average, and was up to about 1 eV too narrow in ionic ones."}, "notes": ["HSE06's band edges were sought on its k-mesh, at points where the ground state's bands lie at or near their edges, and where its own levels pointed to a narrower gap. So a place that symmetry doesn't fix is usually taken from those bands, and is only rough.", "Coordinates of k are in the reciprocal axes of the conventional cell.", "The remaining notes are on the crystal's structure and ground state.", "The crystal lies 11 meV per atom above another structure of this formula, one from our own calculations in space group Pna2_1."], "values": {"band_gap_eV": 2.43, "gap_type": "indirect", "valence_top_at": "Γ", "conduction_bottom_at": "near k = (0, 0, 0.5)", "least_direct_gap_eV": 2.55, "least_direct_gap_at": "near k = (0, 0, 0.48)", "band_gap_with_spin_orbit_eV": 2.43}, "structure": {"cell": {"a": 5.138, "c": 8.147}, "sites": [["Na", "4a", 0, 0, 0], ["V", "4b", 0, 0, 0.5], ["N", "8d", 0.3568, 0.25, 0.125]], "relaxed_in": "r²SCAN", "starting_structure": "a calculated one from the Alexandria database"}, "ground_state": {"method": "r²SCAN", "program": "dft", "energy_above_hull_meV_per_atom": 11, "band_gap_eV": 1.75, "magnetic_order": "none"}, "notes_on_the_results": {"notes": ["Spin–orbit coupling doesn't change the gap in r²SCAN on this structure, and so is taken not to change HSE06's."]}, "run_times": {"this_property": ["HSE06 single point with band energies (8 atoms, 5×5×5 k-mesh, bands at 7 k-points): 13 s on 16 vCPUs (AMD EPYC).", "r²SCAN+SOC single point with band energies (8 atoms, 5×5×5 k-mesh, with a search for the band edges over many further k-points): 10 s on 16 vCPUs (AMD EPYC).", "Together these used 6.1 vCPU-minutes.", "Of these, the runs added for a study of the band edges with spin–orbit coupling (methods run: r²SCAN+SOC) used 2.7 vCPU-minutes.", "A calculation may also rest on runs that weren't added for it."]}}